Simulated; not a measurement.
{"formula": "Ba3Pt4As4", "space_group": "Immm", "property": "relaxed structure and formation energy", "method": {"name": "r²SCAN", "program": "our DFT code", "known_error": "On compounds other than oxides and halides in our tests, it missed measured formation enthalpies by 0.06 eV per atom and volumes by 1.6% on average. Its competing phases and elements may have used any of our builds. Put on one zero, their energies agreed within 0.13 meV per atom in nine of ten, but about one magnetic run in fifty ended in another state."}, "notes": ["A learned potential took the relaxation's first steps, and DFT finished it. No distortion of lower symmetry was looked for, except any that an order of spins or orbitals brings, so the crystal may be unstable against one.", "The values with spin–orbit coupling rest on a further run, with no atom moved. All the others leave it out. In our tests on six compounds, our DFT code and VASP differed by 0.01 eV per atom on average in the coupling's effect on the formation energy.", "The hull is built from a list of measured and predicted phases of these elements, in the same method. Most of those were relaxed by a learned potential and then loosely by DFT, which in a few left the potential's cell as it was.", "In our tests the cohesive energies of 22 transition metals missed by 0.4 eV per atom on average, and a compound carries its elements' errors in proportion.", "The states at the Fermi level are averaged over about 0.1 eV.", "A label such as Ba1 counts that element's sites, in the structure's order.", "The formation energy is relative to bcc Ba, fcc Pt and black As (not its usual form).", "Our list of phases has no other structure of this formula, so none was compared."], "values": {"formation_energy_eV_per_atom": -0.991, "energy_above_hull_meV_per_atom": 56, "cohesive_energy_eV_per_atom": 4.66, "band_gap_eV": 0.0, "states_at_fermi_level_per_eV_per_atom": 0.36, "unenhanced_sommerfeld_coefficient_mJ_per_K2_per_mol_of_atoms": 0.84, "density_g_per_cm3": 9.42, "volume_Å3_per_atom": 23.92, "magnetic_order": "none", "formation_energy_with_spin_orbit_eV_per_atom": -0.966, "band_gap_with_spin_orbit_eV": 0.0, "states_at_fermi_level_with_spin_orbit_per_eV_per_atom": 0.38, "dimensions_of_bonding": 3, "is_polar": false, "nearest_neighbours_Å": {"Pt–As": 2.49, "Ba–Pt": 3.29, "Ba–As": 3.36}, "neighbours": {"Ba1": "4 As at 3.41 Å [BaAs₄ square]", "Ba2": "7 Pt (2 at 3.29, 4 at 3.56 and 1 at 3.62 Å) and 8 As (2 at 3.36 and 6 at 3.48 Å)", "Pt1": "2 As at 2.49 Å (129° apart), 1 Pt at 2.77 Å and 2 Ba at 3.29 Å", "Pt2": "5 As (2 at 2.52, 2 at 2.58 and 1 at 2.65 Å) and 5 Ba (4 at 3.56 and 1 at 3.62 Å) [distorted PtAs₅ square pyramid]", "As1": "4 Pt (2 at 2.52 and 2 at 2.58 Å) and 4 Ba (2 at 3.36 and 2 at 3.48 Å)", "As2": "3 Pt (2 at 2.49 and 1 at 2.65 Å) and 6 Ba (2 at 3.41 and 4 at 3.48 Å)"}, "lowest_mixture_of_other_formulas": [{"formula": "BaPtAs", "space_group": "P2_13", "share_of_atoms": 0.727, "formation_energy_eV_per_atom": -1.157, "structure_is_from": "the Materials Project"}, {"formula": "BaPt4As6", "space_group": "C2/c", "share_of_atoms": 0.212, "formation_energy_eV_per_atom": -0.776, "structure_is_from": "the Materials Project"}, {"formula": "Ba2Pt8As", "space_group": "Amm2", "share_of_atoms": 0.061, "formation_energy_eV_per_atom": -0.677, "structure_is_by_analogy": true}], "energy_above_that_mixture_meV_per_atom": 56}, "structure": {"cell": {"a": 4.503, "b": 4.713, "c": 24.794}, "sites": [["Ba", "2a", 0, 0, 0], ["Ba", "4j", 0.5, 0, 0.1483], ["Pt", "4i", 0, 0, 0.4441], ["Pt", "4j", 0.5, 0, 0.2941], ["As", "4i", 0, 0, 0.2487], ["As", "4j", 0.5, 0, 0.4007]], "relaxed_in": "r²SCAN", "before_relaxation": {"source": "a calculated one from the Alexandria database", "space_group": "Immm", "cell": {"a": 4.528, "b": 4.775, "c": 24.977}, "sites": [["Ba", "2a", 0, 0, 0], ["Ba", "4j", 0.5, 0, 0.1486], ["Pt", "4i", 0, 0, 0.4443], ["Pt", "4j", 0.5, 0, 0.2951], ["As", "4i", 0, 0, 0.2483], ["As", "4j", 0.5, 0, 0.4006]]}}, "notes_on_the_results": {"notes": ["Through its 4 As, Ba1 shares edges with 6 Ba, and corners with 8 Ba (Ba–As–Ba 136°) and 12 Pt. Through its 8 As, Ba2 shares faces with 4 Ba and 5 Pt, edges with 6 Ba and 2 Pt, and corners with 8 Ba and 8 Pt. Through its 2 As, Pt1 shares edges with 2 Ba, and corners with 8 Ba and 4 Pt (Pt–As–Pt 116 to 129°). Through its 5 As, Pt2 shares faces with 5 Ba, edges with 4 Pt, and corners with 6 Ba and 6 Pt (Pt–As–Pt 116 to 132°).", "The relaxed crystal is itself among the listed phases, one from Alexandria.", "No lower state came from starting with parallel spins."]}, "run_times": {"relaxation_and_ground_state": ["The learned potential PET-MAD, first guess at the structure, which DFT may not use (11 atoms): 14 s on 4 vCPUs (AMD EPYC).", "Our DFT code, r²SCAN single point, 5 runs (11 atoms): from 9 s (35 k-points, spin-polarised) to 47 s (432 k-points) on 4 vCPUs, summing to 1.8 min.", "Our DFT code, r²SCAN relaxation (11 atoms, 144 k-points, 5 steps): 21 s on 4 vCPUs (Intel Xeon 6975P-C).", "Our DFT code, r²SCAN single point with band energies (11 atoms, 200 k-points, bands at 147 k-points): 37 s on 4 vCPUs (Intel Xeon 6975P-C).", "Our DFT code, r²SCAN single point with density of states (11 atoms, 144 k-points, 1,152-point k-mesh for the density of states): 73 s on 4 vCPUs (Intel Xeon Platinum 8488C).", "Our DFT code, r²SCAN+SOC single point with density of states (11 atoms, 144 k-points, 1,152-point k-mesh for the density of states): 5 s on one H100 GPU.", "Together these used 17 vCPU-minutes and 5 s of an H100."]}}